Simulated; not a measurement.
{"formula": "CeEuAl2O6", "space_group": "Imm2", "property": "band gap", "method": {"name": "HSE06, without phonons or spin–orbit coupling", "program": "dft", "known_error": "We have no test on trivalent europium, whose empty 4f level may set the gap, and in our tests on three chalcogenides of divalent europium, whose gaps start from 4f levels, HSE06 was 1 to 1.5 eV narrower than the measured gap."}, "notes": ["The least direct gap is taken within one spin.", "HSE06 with spin–orbit coupling isn't set up here for magnets.", "Spin–orbit coupling, which is left out, splits a partly filled f shell, and may change this gap markedly.", "Coordinates of k are in the reciprocal axes of the conventional cell.", "The remaining notes are on the crystal's structure and ground state.", "r²SCAN leaves the 4f electron of trivalent Ce at the Fermi level, which can make an insulator a metal. A partly filled 4f shell has several states in r²SCAN, and a calculation can end in one that is up to 0.1 eV per atom above the lowest. r²SCAN puts Eu's filled 4f levels too high, which narrows the gap of a compound of divalent Eu or closes it, and its volume can be 5% too small. It also binds trivalent Eu too weakly, by about 0.6 eV for each Eu atom beyond its usual error, in our test against measurement.", "Without a U, r²SCAN can turn an insulating oxide or halide with moments into a metal.", "r²SCAN can give a metal moments that are too large, or that the real one lacks, and can choose the wrong order."], "caution": "Some of these results are doubtful; see the notes after them.", "structure": {"cell": {"a": 5.294, "b": 7.466, "c": 5.333}, "sites": [["Ce", "2a", 0, 0, 0], ["Eu", "2b", 0, 0.5, 0.0079], ["Al", "4d", 0, 0.251, 0.5042], ["O", "2a", 0, 0, 0.4366], ["O", "2b", 0, 0.5, 0.5625], ["O", "8e", 0.2475, 0.2168, 0.7566]], "relaxed_in": "r²SCAN", "starting_structure": "a calculated one, made by putting other elements into a structure from the Materials Project or the Crystallography Open Database and relaxing it with the learned potential PET-OMat"}, "values": {"band_gap_eV": 0.25, "gap_type": "indirect", "valence_top_at": "Γ", "conduction_bottom_at": "zone-boundary point k = (0.5, 0, 0.5)", "least_direct_gap_eV": 0.3, "least_direct_gap_at": "zone-boundary point k = (0.5, 0, 0.5)", "band_gap_with_spin_orbit_eV": null}, "ground_state": {"method": "r²SCAN", "program": "dft", "energy_above_hull_meV_per_atom": 0, "band_gap_eV": 0.0, "magnetic_order": "ferrimagnetic", "kind_of_order_is_decided_in_this_method": false}, "notes_on_the_results": {"notes": ["Both edges belong to the majority spin.", "The moments change markedly in HSE06: one on Ce is 0.88 μB and has turned over, against 0.57 μB in r²SCAN.", "The remaining notes are on the crystal's structure and ground state.", "The crystal's relaxation began in space group R32 with 10 atoms in the primitive cell, and didn't keep that symmetry.", "Its Eu has a moment of about 6 μB, which marks it as trivalent, or nearly so. The real trivalent ion has no moment in its ground state, since its orbital moment, which is left out here, cancels its spin. r²SCAN also puts its one empty majority-spin 4f level at or just above the Fermi level, which closes any real gap or makes it far too narrow.", "The magnetic order is undecided, since the lowest states are too close to rank with confidence."]}, "run_times": {"this_property": ["HSE06 single point with band energies, with its SCF unconverged, 2 runs (10 atoms, 5×5×5 k-mesh, spin-polarised): 57 s (bands at 7 k-points) and 74 s (bands at 13 k-points) on 16 vCPUs (Intel Xeon).", "HSE06 single point with band energies, 3 runs (10 atoms, 5×5×5 k-mesh, spin-polarised): from 14 min to 1.9 h (both of those: bands at 13 k-points) on 16 vCPUs (Intel Xeon), summing to 3.4 h.", "PBEsol+U single point, 2 runs (10 atoms, 3×3×3 k-mesh, spin-polarised): 50 s to 2.6 min each on 4 vCPUs (Intel Xeon).", "PBEsol+U search for the lowest filling of the orbitals (10 atoms, 3×3×3 k-mesh, spin-polarised, light settings): 3.1 min on 4 vCPUs (Intel Xeon).", "Together these used 55 vCPU-hours."]}}